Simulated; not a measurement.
{"formula": "Cu2MnSnTe4", "space_group": "I-42m", "property": "lattice thermal conductivity", "of": {"temperature_K": 300}, "method": {"name": "the phonons' Boltzmann equation with three-phonon, four-phonon and isotope scattering but none by spins, and wave-like tunnelling between branches, on forces from r²SCAN+rVV10", "program": "The DFT code, phono3py 4.13 and FourPhonon 1.3, with our own scripts for the force constants", "known_error": "In our test of r²SCAN near 300 K on 44 crystals that are bonded in three dimensions, it lay typically 13% above single crystals' measured values and 50% above polycrystals', and one in ten was off by a factor of 2. None of those was a metal or a magnet, or held hydrogen."}, "notes": ["The crystal is taken as perfectly ordered, and any mixing of its elements on one kind of site, as in a solid solution, would usually lower the conductivity, and greatly if their masses differ widely.", "The conductivity is a mean over directions, for the perfect lattice as it is at 0 K, whether or not that survives to this temperature.", "The force constants were fitted to the forces in 68 randomly displaced supercells, without the long-range forces of Born charges, for which the crystal's gap in r²SCAN+rVV10 is too narrow.", "The strongest bonds set the cubic forces' share, which says little of a loosely held atom.", "The carriers' medians are weighted by the heat that each mode carries, and that of the free path needn't be the product of the other two. These medians follow whichever modes still carry the heat, so more scattering can raise them.", "Branches are counted from the lowest at each wavevector.", "The phonons' mesh has 1,210 wavevectors, and a listed mode's share of the heat is that of all its equivalent wavevectors together. The modes nearest Γ also stand for the longer waves that the mesh misses, so their shares, and those of the lowest frequencies, depend on the mesh. The four-phonon rates are sampled at random, so the lifetime and share of a mode that is scattered mostly that way can be far off.", "Tunnelling between branches is in the conductivity, and is left out of the shares of the heat and of the medians.", "The grains' walls are taken to scatter every phonon. The values by axis within one grain include tunnelling.", "The heat capacity and the diffusivity too are the vibrations' alone.", "Wavevectors q are in the reciprocal axes of the conventional cell.", "The values leave out spin–orbit coupling.", "The remaining notes are on the crystal's structure and ground state.", "The ground state's band edges weren't searched for again with spin–orbit coupling, so its gap with that may be too wide. The ground state's two gaps alone don't show whether spin–orbit coupling has inverted the bands.", "r²SCAN+rVV10 can choose the wrong magnetic order, or give one to a crystal that really has none."], "caution": "The crystal's structure or ground state is in some doubt; see the notes after the results.", "values": {"conductivity_W_per_m_K": 6.1, "conductivity_by_axis_W_per_m_K": {"a": 6.4, "b": 6.4, "c": 5.5}, "isotopically_pure_conductivity_W_per_m_K": 6.2, "conductivity_in_100_nm_grains_W_per_m_K": 3.0, "conductivity_by_axis_within_one_100_nm_grain_W_per_m_K": {"a": 3.2, "b": 3.2, "c": 2.5}, "frequency_below_which_heat_is_carried_in_100_nm_grains_cm-1": {"50%": 40, "90%": 84}, "percent_of_heat_by_the_lowest_three_branches_in_100_nm_grains": 58, "lattice_thermal_diffusivity_mm2_per_s": 4.4, "isochoric_heat_capacity_MJ_per_m3_K": 1.39, "heat_carriers": {"median_free_path_nm": 94, "median_speed_km_per_s": 1.7, "median_lifetime_ps": 54, "percent_of_heat_capacity_that_carries_half_the_heat": 1.1}, "frequency_below_which_heat_is_carried_cm-1": {"50%": 30, "90%": 68}, "percent_of_heat_by_frequency_cm-1": {"0 to 20": 30, "20 to 30": 20, "30 to 40": 20, "40 to 50": 9, "50 to 60": 6, "60 to 70": 5, "70 to 80": 3, "80 to 90": 2, "over 90": 4}, "percent_of_heat_by_branch": {"1": 26, "2": 29, "3": 21, "4": 2, "5": 3, "6": 3, "7 to 24": 15}, "modes_that_carry_the_most_heat": [{"branch": 3, "at": "q = (1/11, 0, 0)", "equivalent_wavevectors": 4, "frequency_cm-1": 16, "speed_km_per_s": 3.3, "lifetime_ps": 210, "percent_of_heat": 4.1}, {"branch": 3, "at": "q = (1/11, 0, 1/5)", "equivalent_wavevectors": 8, "frequency_cm-1": 27, "speed_km_per_s": 3.5, "lifetime_ps": 89, "percent_of_heat": 3.4}, {"branch": 2, "at": "q = (1/11, 0, 0)", "equivalent_wavevectors": 4, "frequency_cm-1": 11, "speed_km_per_s": 2.1, "lifetime_ps": 420, "percent_of_heat": 3.3}, {"branch": 2, "at": "q = (1/11, 0, 1/5)", "equivalent_wavevectors": 8, "frequency_cm-1": 15, "speed_km_per_s": 2.0, "lifetime_ps": 220, "percent_of_heat": 3.0}, {"branch": 1, "at": "q = (1/11, 0, 1/5)", "equivalent_wavevectors": 8, "frequency_cm-1": 11, "speed_km_per_s": 1.4, "lifetime_ps": 400, "percent_of_heat": 2.7}, {"branch": 3, "at": "q = (0, 0, 1/5)", "equivalent_wavevectors": 2, "frequency_cm-1": 19, "speed_km_per_s": 3.4, "lifetime_ps": 230, "percent_of_heat": 2.6}, {"branch": 1, "at": "q = (1/11, 0, 0)", "equivalent_wavevectors": 4, "frequency_cm-1": 10, "speed_km_per_s": 2.0, "lifetime_ps": 350, "percent_of_heat": 2.5}, {"branch": 3, "at": "q = (1/11, 1/11, 1/5)", "equivalent_wavevectors": 8, "frequency_cm-1": 33, "speed_km_per_s": 3.6, "lifetime_ps": 66, "percent_of_heat": 2.3}], "heat_capacity_weighted_anharmonic_linewidth_percent_of_frequency": 1.5, "cubic_forces_at_classical_thermal_displacements_percent_of_harmonic": 22, "four_phonon_percent_of_heat_carrying_phonons_scattering": 19, "tunnelling_percent_of_conductivity": 1}, "structure": {"cell": {"a": 6.143, "c": 12.247}, "sites": [["Cu", "4d", 0, 0.5, 0.25], ["Mn", "2a", 0, 0, 0], ["Sn", "2b", 0, 0, 0.5], ["Te", "8i", 0.2443, 0.2443, 0.1387]], "relaxed_in": "r²SCAN+rVV10", "starting_structure": "a calculated one from the Materials Project"}, "ground_state": {"method": "r²SCAN+rVV10", "program": "dft", "energy_above_hull_meV_per_atom": 23, "magnetic_order": "antiferromagnetic"}, "notes_on_the_results": {"notes": ["The forces are those of the antiferromagnetic state that was calculated, at 0 K. Its spins then have less symmetry than the crystal, so the fit averages the force constants over their domains, and misses the harmonic forces by 0.9%. Heat that the spins carry is left out, and so is their scattering of phonons. That scattering would lower the lattice's part, above all where the spins are disordered. In our test at 300 K, MnF₂, MnO and MnTe, and NiO and Fe₂O₃ with a U, came out at 0.7 to 1.4 times their measured conductivities, but Cr₂O₃ at 3.4 times.", "The conductivity would be 27% higher without four-phonon scattering, and 1% lower in the relaxation-time approximation.", "Our own correction for the longest sound waves, which phono3py's mesh samples poorly, gives 12% of the conductivity.", "By the fitted force constants, the lowest optical mode at Γ is 46 cm⁻¹, moving the atoms mostly perpendicular to c, with 57% of its kinetic energy on Te, 22% on Cu and 11% on Sn; and the lowest mode of the waves that double the cell, at q = (1/2, 1/2, 0), is 34 cm⁻¹, moving the atoms mostly perpendicular to c, with 63% of its kinetic energy on Te and 37% on Cu. Under 40 cm⁻¹ the fit can be off by tens of cm⁻¹, and can hide a weak instability. A mode can be low because its atoms are heavy, so these shares needn't show which atom is held most loosely.", "A separate calculation of its harmonic spectrum, by frozen waves, found no imaginary mode at its own wavevectors.", "The remaining notes are on the crystal's structure and ground state.", "Calculated moments can open a gap as narrow as this crystal's in one that is really a metal, as r²SCAN's do in TaSe₂, though a real gap may also be wider."]}, "run_times": {"this_property": ["Drawing of randomly displaced supercells: 1 s on 4 vCPUs (AMD EPYC).", "r²SCAN+rVV10 single point, 72 runs (spin-polarised): from 82 s (48 atoms, 16 k-points) to 3.5 min (80 atoms, 18 k-points) on 16 vCPUs (AMD EPYC), summing to 2.8 h.", "phono3py and FourPhonon, phonon Boltzmann transport with three-phonon scattering and randomly sampled four-phonon processes, after a fit of force constants to given forces (8 atoms, 1,210 three-phonon q-points): 3.0 min on 16 vCPUs (AMD EPYC).", "Together these used 46 vCPU-hours."]}}